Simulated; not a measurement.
{"formula": "BaCoRhAs2", "space_group": "I-4m2", "property": "orbital make-up of the electronic states", "method": {"name": "r²SCAN, with Löwdin's projections of the states", "program": "our DFT code", "known_error": "In our tests on 61 crystals, our DFT code and VASP agreed within 0.05 eV on a centre and 1 point on a share nine times in ten, but another choice of orbitals often changes a share by 10 to 60% of itself, and typically moves a centre by 0.1 eV, or by 0.3 for an early metal's d and 0.7 for a metal's p."}, "notes": ["Our DFT code projects the states on free atoms' orbitals, made orthogonal by Löwdin's method, and our own script averages over energy, so counts and shares are approximate.", "A shell's centre is the mean energy of the middle 80% of its filled states, over all its element's atoms, and its marks are the means around their 10% and 90% points. Its count includes its share of the bonds, so a formally empty shell has one too.", "Energies are from the Fermi level, and states are counted down to −12 eV, or −17 for Ba 5p, As 4s and As 4p. A shell may have gaps between its marks, so its centre is a mean and needn't be a level. Weight in a distant band can pull a mark far out, and the centre too.", "Densities of states are of both spins, and are converged to about 5%, except beside narrow peaks and in dips. Those at the Fermi level are averaged over about 0.1 eV, so beside a steep edge they take in its tail.", "The rest of the states lies in shells that aren't named, such as most elements' outer s, or in no orbital, as between the atoms. Most metals' empty p shells aren't projected on, so their neighbours' counts and shares take in part of that weight.", "The empty d shell of Ba is projected on for the shares, and not for the counts.", "The d shell of Ba is wide enough to take in part of the neighbours' states, so its weight at the Fermi level can be too high.", "These states are calculated without spin–orbit coupling, which would split Ba 5p.", "The remaining notes are on the crystal's structure and ground state.", "r²SCAN puts the magnetic metals Cr, Fe and Co too low in energy beside many of their compounds, so one that has been made can seem unstable, most of all where that element is among its competing phases.", "r²SCAN can give a metal moments that are too large, or that the real one lacks, and can choose the wrong order."], "structure": {"cell": {"a": 4.092, "c": 12.52}, "sites": [["Ba", "2a", 0, 0, 0], ["Co", "2c", 0, 0.5, 0.25], ["Rh", "2d", 0, 0.5, 0.75], ["As", "4e", 0, 0, 0.3497]], "relaxed_in": "r²SCAN", "starting_structure": "a calculated one from the Alexandria database"}, "values": {"filled_shells": {"Ba 5p": {"electrons_per_atom": 6.0, "centre_eV": -14.07, "lower_mark_eV": -14.5, "upper_mark_eV": -13.2}, "Co 3d": {"electrons_per_atom": 7.9, "centre_eV": -2.24, "lower_mark_eV": -4.2, "upper_mark_eV": -0.7}, "Rh 4d": {"electrons_per_atom": 8.4, "centre_eV": -3.14, "lower_mark_eV": -5.2, "upper_mark_eV": -1.1}, "As 4s": {"electrons_per_atom": 1.7, "centre_eV": -11.74, "lower_mark_eV": -12.7, "upper_mark_eV": -7.7}, "As 4p": {"electrons_per_atom": 4.0, "centre_eV": -3.9, "lower_mark_eV": -5.6, "upper_mark_eV": -1.1}}, "states_at_the_fermi_level_per_eV_per_atom": 0.51, "mean_states_per_eV_per_atom_in_ranges_from_the_fermi_level": {"−1.5 to 0 eV": 0.69, "−0.3 to 0 eV": 0.52, "0 to 0.3 eV": 0.52, "0 to 1.5 eV": 0.65}, "shares_at_the_fermi_level_percent": {"As 4p": 27, "Co 3d": 25, "Rh 4d": 20, "Ba 5d": 19, "As 4s": 2, "the rest": 8}, "states_at_the_fermi_level_per_eV_per_atom_of_its_element": {"Ba 5d": 0.48, "Co 3d": 0.65, "Rh 4d": 0.51, "As 4s": 0.022, "As 4p": 0.35}}, "ground_state": {"method": "r²SCAN", "program": "our DFT code", "energy_above_hull_meV_per_atom": 4, "magnetic_order": "antiferromagnetic"}, "notes_on_the_results": {"notes": ["Within 1.5 eV of the Fermi level the density of states, per eV and atom and averaged over about 0.1 eV, is highest (1.32) at −1.25 eV. It stays above half of that from −2.98 to −1.07 eV, which reaches beyond those 1.5 eV. Within 1.5 eV of the Fermi level it is lowest (0.40) at the upper end of that range."]}, "run_times": {"this_property": ["Our DFT code, r²SCAN single point with density of states, 2 runs (10 atoms, 294 k-points, 2,028-point k-mesh for the density of states, spin-polarised): 2.6 min each on 16 vCPUs (AMD EPYC).", "Of these, the runs added for the analysis of the shells (methods run: r²SCAN) used 42 vCPU-minutes.", "Of these, the runs added for the analysis of the Fermi level (methods run: r²SCAN) used 42 vCPU-minutes.", "A calculation may also rest on runs that weren't added for it."]}}